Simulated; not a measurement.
{"formula": "Y7Rh3", "space_group": "P6_3mc", "property": "phonon-limited electrical resistivity", "method": {"name": "An attempt at harmonic phonons and their coupling to the electrons by linear response in r²SCAN, without spin–orbit coupling, and then at the Boltzmann equation, whose result our own script scales to the converged plasma energy", "program": "dft", "known_error": "In our tests it gave 0.35 to 1.6 times the measured resistivities of 37 compounds, and typically 0.85 times."}, "notes": ["The DFT code relaxed the crystal again in r²SCAN, where its volume is the same. Linear response gave its harmonic phonons and their coupling to the electrons, on a mesh that stands for a supercell 12 Å wide. The electrons' smearing of 0.4 eV, with which the phonons were calculated, can hide a weak charge-density wave. For the sums over the Fermi surface, the phonons and their coupling were interpolated onto a much denser mesh.", "The remaining notes are on the crystal's structure and ground state.", "A real form can lie above another if it is made at high pressure or temperature. DFT can also misrank two forms, as r²SCAN puts rutile above anatase, and hcp Co above bcc."], "caution": "Some of these results are doubtful; see the notes after them.", "structure": {"cell": {"a": 9.823, "c": 6.229}, "sites": [["Y", "2b", "1/3", "2/3", 0], ["Y", "6c", 0.1246, 0.8754, 0.2037], ["Y", "6c", 0.4582, 0.5418, 0.5208], ["Rh", "6c", 0.1892, 0.8108, 0.7798]], "relaxed_in": "r²SCAN", "starting_structure": "a calculated one from the Materials Project"}, "values": {"resistivity_300K_microohm_cm": null}, "ground_state": {"method": "r²SCAN", "program": "dft", "energy_above_hull_meV_per_atom": 6, "magnetic_order": "ferromagnetic"}, "notes_on_the_results": {"notes": ["No value is given. The ground state has moments, which a run in PBEsol didn't keep, and this calculation is of the crystal without them.", "It is a semimetal or a poor metal, with a plasma energy of 0.9 eV in r²SCAN, whose few carriers depend too much on the functional and the mesh. The run's numbers follow all the same. They may be far off.", "By the Boltzmann equation, phonons give a perfect crystal 451 μΩ cm at 300 K, as the inverse of its mean conductivity. It is 542 in the plane of a and b, and 338 along c.", "Carriers, in r²SCAN: a plasma energy of 0.91 eV, 0.45 states per eV per atom at the Fermi level, and a root mean square speed of 0.13 × 10⁶ m/s. The plasma energy is a root mean square over directions. It is 0.870 in the plane of a and b, and 0.981 along c. The density of states is averaged over much less than 0.1 eV, and a mean over that range differs from it.", "Scattering: λ = 0.31, and λ_tr = 0.31 with each collision counted by how much it turns the current. Half of λ_tr comes from phonons under 6.5 meV. The lifetime, by Drude's formula, is 13.1 fs.", "In μΩ cm, the resistivity is 1207 λ_tr over the square of the plasma energy in eV, times 0.99 for how fully 300 K excites the phonons, and times 0.99 for the rest: the current favours the states that scatter least, and the bands change within kT of the Fermi level. With only the temperature and the phonons' excitation changed, as in Ziman's formula, it rises by 0.341% per K at 300 K, and falls to 100 μΩ cm at 77 K, where that formula errs high. Half of the resistivity at 77 K comes from phonons under 5.8 meV.", "The mean free path, weighted by the current, is 1.38 nm. That is so short that a real crystal's resistivity would begin to saturate, below this value. A square wire 8 nm wide along c, the best of three directions at right angles, would have 371 μΩ cm, if its walls scatter every electron diffusely. Wires in other directions may differ: in our two tests on cubic metals, they gave up to 7% more in NiAl, and about twice as much in ReO₃.", "By Drude's formula, the resistivity is scaled from the plasma energy on the Fermi surface's mesh to the converged one. The mean free path isn't scaled, and its change with the mesh isn't given. With an eighth of the points on the mesh for the Fermi surface, the resistivity comes out within 1%, and the wire's differs by 2%. The density of states on the mesh for the Fermi surface is 24% below the converged one, so λ is probably about as much too low. The figure that is given for the states at the Fermi level is the converged one, and not the mesh's. The phonons' own mesh wasn't refined.", "The remaining notes are on the crystal's structure and ground state.", "The crystal lies 6 meV per atom above another structure of this formula, one built by analogy with a form of Pr₇Ru₃, in space group Pnma.", "DFT often gives a metal weak moments that the real one lacks, so this one's may not be real."]}, "run_times": {"this_property": ["r²SCAN single point (20 atoms, 36 k-points): 31 s on 4 vCPUs (Intel Xeon).", "r²SCAN single point (20 atoms, 200 k-points): 17 s on 16 vCPUs (Intel Xeon).", "r²SCAN relaxation (20 atoms, 96 k-points, 4 steps): 20 s on 16 vCPUs (Intel Xeon).", "r²SCAN DFPT electron–phonon coupling with its ground state, Boltzmann resistivity and Eliashberg equations (20 atoms, 6×6×6 k-mesh, 2×2×2 q-mesh, 14×14×14 fine k- and q-mesh): 58 min on 60 vCPUs (Intel Xeon).", "Together these used 58 vCPU-hours."]}}